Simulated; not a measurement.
{"formula": "Fe2TaGe", "space_group": "Fm-3m", "property": "plasma frequency and Fermi velocity", "method": {"name": "r²SCAN", "program": "The DFT code and BoltzTraP2 26.3.1", "known_error": "In our tests on 28 metals, its plasma frequencies missed the measured ones by 13% in the median and were mostly too high, most of all in the magnets Fe and FeSn, at 1.7 and 2.6 times the measured."}, "notes": ["BoltzTraP2 interpolated the bands from 189 irreducible k-points. The sums over the Fermi surface are at 300 K, without spin–orbit coupling, averaged over magnetic domains. The plasma frequency is Drude's, unscreened. All electrons are taken to have one mean free path λ, which isn't calculated. Correlations that make electrons heavier are left out.", "These are the figures of the magnetic order that is given, and can change much with that order.", "The remaining notes are on the crystal's structure and ground state.", "r²SCAN puts the magnetic metals Cr, Fe and Co too low in energy beside many of their compounds, so one that has been made can seem unstable, most of all where that element is among its competing phases.", "r²SCAN can give a metal moments that are too large, or that the real one lacks, and can choose the wrong order."], "caution": "The crystal's structure or ground state is in some doubt; see the notes after the results.", "values": {"plasma_frequency_eV": 3.69, "rms_fermi_velocity_1e5_m_per_s": 5.08, "resistivity_times_mean_free_path_1e-16_ohm_m2": 19.5}, "structure": {"cell": {"a": 5.929}, "sites": [["Fe", "8c", 0.25, 0.25, 0.25], ["Ta", "4a", 0, 0, 0], ["Ge", "4b", 0.5, 0.5, 0.5]], "relaxed_in": "r²SCAN", "starting_structure": "a calculated one from the Open Quantum Materials Database"}, "ground_state": {"method": "r²SCAN", "program": "dft", "energy_above_hull_meV_per_atom": 108, "magnetic_order": "antiferromagnetic"}, "notes_on_the_results": {"notes": ["On their own k-mesh, these sums have 0.26 states per eV and atom at the Fermi level.", "The remaining notes are on the crystal's structure and ground state.", "In its magnetic order, a distortion strains the crystal by up to 2.7%, which is averaged out in the structure that is given."]}, "run_times": {"this_property": ["r²SCAN single point with band energies, 3 runs (8 atoms, 768 k-points, spin-polarised): from 12 s (bands at 84 k-points) to 26 s (bands at 320 k-points) on 16 vCPUs (AMD EPYC), summing to 55 s.", "BoltzTraP2, band interpolation and Boltzmann transport, 2 runs (8 atoms): 5 s (8 bands, 189 irreducible k-points) and 6 s (10 bands, 84 irreducible k-points) on 4 vCPUs (Intel Xeon).", "Together these used 15 vCPU-minutes."]}}